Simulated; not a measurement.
{"formula": "CaMgGe", "space_group": "P4/nmm", "property": "elastic stiffness", "method": {"name": "r²SCAN, from the stresses under strains of about 1% with the atoms relaxed, at 0 K", "program": "dft", "known_error": "In our tests of r²SCAN on semiconductors and insulators without moments, the bulk modulus was typically 6% from the measured one (167 crystals), and the shear modulus 4%, mostly too high (57). The strained cells have tetrahedra with Blöchl's correction."}, "notes": ["The constants are the independent ones, in Voigt's notation, with x along a and y in the plane of a and b.", "The first three moduli are a polycrystal's, as Hill's means of Reuss's and Voigt's bounds, and they give the sound speeds and the Debye temperature. The hydrostatic bulk modulus is a single crystal's, in the limit of zero pressure. The minimum conductivity is Cahill's estimate of what vibrations alone would carry in the same solid fully disordered, at high temperature, and isn't the crystal's.", "An elastically stable crystal can still have unstable vibrations."], "caution": "The crystal's structure or ground state is in some doubt; see the notes after the results.", "values": {"bulk_modulus_GPa": 50.1, "shear_modulus_GPa": 39.1, "young_modulus_GPa": 93.1, "poisson_ratio": 0.19, "elastically_stable": true, "elastic_constants_GPa": {"C11": 113, "C12": 7.2, "C13": 29.7, "C33": 91.1, "C44": 39.4, "C66": 36.1}, "density_g_per_cm3": 3.22, "hydrostatic_bulk_modulus_GPa": 50.1, "bulk_modulus_bounds_GPa": [50.1, 50.1], "shear_modulus_bounds_GPa": [38.5, 39.7], "universal_anisotropy_index": 0.16, "bulk_over_shear_modulus": 1.28, "young_moduli_along_x_y_z_GPa": [104, 104, 76.5], "linear_compressibilities_along_x_y_z_per_TPa": [6.66, 6.66, 6.63], "longitudinal_sound_speed_km_per_s": 5.64, "transverse_sound_speed_km_per_s": 3.49, "mean_sound_speed_km_per_s": 3.85, "debye_temperature_K": 399, "minimum_lattice_thermal_conductivity_W_per_m_K": 0.85}, "structure": {"origin_choice": 2, "cell": {"a": 4.4, "c": 7.309}, "sites": [["Ca", "2c", 0.25, 0.25, 0.346], ["Mg", "2a", 0.75, 0.25, 0], ["Ge", "2c", 0.25, 0.25, 0.7668]], "relaxed_in": "r²SCAN", "starting_structure": "a calculated one from the Alexandria database"}, "ground_state": {"method": "r²SCAN", "program": "dft", "energy_above_hull_meV_per_atom": 23, "magnetic_order": "none"}, "notes_on_the_results": {"notes": ["The remaining notes are on the crystal's structure and ground state.", "The crystal lies 23 meV per atom above another structure of this formula, one from the Materials Project in space group Pnma.", "In r²SCAN, a gap as narrow as this crystal's is often half the real one, or less."]}, "run_times": {"this_property": ["r²SCAN relaxation in a fixed cell for the elastic constants, 4 runs (6 atoms, 2,560 k-points): from 10 s (2 steps) to 31 s (3 steps) on 16 vCPUs (AMD EPYC), summing to 79 s."]}}